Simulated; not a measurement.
{"formula": "Ti2AlN", "space_group": "P6_3/mmc", "property": "relaxed structure and ground state", "method": {"name": "BLYP", "program": "dft", "in_general": "The crystal is relaxed with density functional theory in a plane-wave PAW code, using BLYP, a GGA functional, with spin. DFT starts from a learned potential's guess (PET-MAD or PET-OMat) where that lies near the starting structure, and from the starting structure too where the guess goes far. A few collinear magnetic orders are tried wherever a moment survives, and the relaxation keeps the starting symmetry unless such an order lowers it. All this is at 0 K, for perfectly ordered crystals, without zero-point energy, spin–orbit coupling, a Hubbard U or long-range dispersion forces."}, "values": {"volume_Å3_per_atom": 13.66, "density_g_per_cm3": 4.16, "formation_energy_eV_per_atom": -1.123, "band_gap_eV": 0.0, "magnetic_order": "none"}, "structure": {"cell": {"a": 3.037, "c": 13.683}, "sites": [["Ti", "4f", "1/3", "2/3", 0.5855], ["Al", "2c", "1/3", "2/3", 0.25], ["N", "2a", 0, 0, 0]], "relaxed_in": "BLYP", "starting_structure": "a calculated one from the Materials Project", "before_relaxation": {"space_group": "P6_3/mmc", "cell": {"a": 2.98, "c": 13.624}, "sites": [["Ti", "4f", "1/3", "2/3", 0.5858], ["Al", "2c", "1/3", "2/3", 0.25], ["N", "2a", 0, 0, 0]]}}, "notes_on_the_results": {"notes": ["Relaxed Ti₂AlN: space group P6_3/mmc, 8 atoms in the primitive cell, 13.66 Å³ per atom, 4.16 g/cm³", "Neighbours: Ti has 3 N at 2.11 Å, 3 Al at 2.85 Å and 9 Ti (3 at 2.92 and 6 at 3.04 Å). Al has 6 Ti at 2.85 Å and 6 Al at 3.04 Å [anticuboctahedron]. N has 6 Ti at 2.11 Å [NTi₆ octahedron].", "Formation energy: −1.123 eV per atom, from hcp Ti (space group P6_3/mmc), fcc Al (space group Fm-3m) and N₂ molecules.", "Magnetism: no moments. No lower state came from starting with parallel spins.", "Band gap (BLYP): none, so it is a metal. The density of states at the Fermi level, averaged over about 0.1 eV, is 0.51 per eV per atom."]}, "run_times": {"this_calculation": ["BLYP single point, 5 runs (8 atoms): from 8 s (432 k-points, light settings) to 13 s (1,024 k-points) on 4 vCPUs (Intel Xeon), summing to 51 s.", "BLYP relaxation, 2 runs (8 atoms): 16 s (441 k-points, 5 steps) and 22 s (1,024 k-points, 4 steps) on 4 vCPUs (Intel Xeon).", "BLYP single point with band energies (8 atoms, 507 k-points, bands at 174 k-points): 12 s on 4 vCPUs (Intel Xeon).", "Together these used 6.7 vCPU-minutes."]}}